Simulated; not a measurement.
{"reaction": "GaH3(thf) → GaH3 + THF", "what": "Loss of thf from trihydrido(tetrahydrofuran)gallium as a neutral molecule, in the gas", "ligands": {"thf": "tetrahydrofuran"}, "about": "Each species is calculated as one uncharged molecule in vacuum, in its lowest form found, whatever its form in a real solid, liquid or vapour. Molecules are chosen to fill series, and some have never been made.", "series": ["Loss of thf from MH3(thf) as a neutral molecule, in the gas", "Loss of L from GaH3L as a neutral molecule, in the gas", "Loss of thf from Ga(thf)Z3 as a neutral molecule, in the gas"], "method": {"program": "The DFT code, in Gaussian basis sets, with all electrons and scalar relativity (X2C).", "structures": "Shapes, conformers and spins were searched with the learned potential OrbMol-v2. The lowest few of each spin were then relaxed in PBE0-D3(BJ), which also gave the harmonic vibrations. That used x2c-TZVPPall on C and H, and the energies' basis on other atoms.", "energies": "Single points on those structures, each with a search for lower electronic states, in x2c-TZVPPall (quadruple zeta from K on) with added diffuse functions, and with no counterpoise correction. Open shells are unrestricted, and so is a singlet where that lowers it. Each species has the spin that is lowest in ωB97M-V, which is the main method. ωB97M(2) is a double hybrid.", "CCSD(T)": "On restricted Hartree–Fock orbitals, in x2c-TZVPPall, plus MP2's change on going to x2c-QZVPPall with added diffuse functions. Hf to Hg instead have cc-pwCVTZ-PP and cc-pwCVQZ-PP, with core potentials. The valence is correlated, with any shells just under it, and the rest is frozen. It isn't extrapolated to a complete basis.", "thermal_terms": "An ideal gas at 1 bar, of rigid rotors with PBE0-D3(BJ)'s unscaled harmonic vibrations. The entropy of modes under about 100 cm⁻¹ is damped by Grimme's formula. Only one conformer counts, so entropies and free energies of floppy molecules are rough. All the methods share these terms, and the spin–orbit shift.", "charges_and_bond_orders": "Intrinsic charges and spin populations come from the DFT code's own form of intrinsic atomic orbitals, and bond orders are Wiberg–Mayer indices in similar orbitals.", "spin_orbit_coupling": "Only degenerate radicals' first-order lowering is counted, from their PBE0 orbitals, or for a free atom from the DFT code's built-in PBE atom."}, "check_against_measurements": "On 25 measured binding enthalpies of neutral ligands (mostly CO on transition metals, and amines and ethers on group 13), ωB97M-V is off by a mean of 13 kJ/mol (12%), and misses the marks that were set beforehand. Its changes between like molecules are 52% off, and 23 of the 27 clear ones have the right sign. The other methods' mean errors are PBE0-D3(BJ) 14% (a miss), r²SCAN-D4 17% (a miss), ωB97M(2) 27% (a miss), CCSD(T) 9.9% on 18. CCSD(T)'s leaves out 2 cases with a free Cu atom or opposed spins, withheld by a rule made after this check showed that such values can be far off.", "check_of_the_search": "Of 139 random reactions that were searched again, with 2.5 times the effort and other random starts, 0 of 263 species and 2 of 32 saddles came out over 4 kJ/mol lower. The largest fall in a barrier was 41 kJ/mol (13%). The reaction enthalpies moved by a mean of 0.1 kJ/mol (0.04%). That leaves out 1 whose repeat hadn't ended.", "products_less_reactants": {"enthalpy_at_298_K_kJ_per_mol": {"ωB97M-V": 68.6, "PBE0-D3(BJ)": 66.1, "r²SCAN-D4": 72.7, "ωB97M(2)": 71.9, "CCSD(T)": 73.0}, "agreement": "The 5 values agree on its sign. They span 7 kJ/mol, or 10% of ωB97M-V's.", "its_parts_kJ_per_mol": {"ωB97M-V electronic energy": 77.2, "spin–orbit shift": 0.0, "PBE0-D3(BJ) zero-point energy": -10.0, "heating to 298 K": 1.4}, "PBE0-D3(BJ)_entropy_at_298_K_J_per_mol_K": 136, "ωB97M-V_Gibbs_energy_at_1_bar_kJ_per_mol": {"298 K": 28, "500 K": 0, "700 K": -28}, "D3(BJ)_dispersion's_part_of_PBE0's_value_kJ_per_mol": 9.5}, "the_broken_bond_in_PBE0-D3(BJ)": {"ligand": "thf", "distances_Å": {"Ga–O": 2.124}, "bond_order": 0.33, "relaxed_force_constant_N_per_m": 70, "ligand's_intrinsic_charge_e": 0.2, "ligand's_Bader_charge_e": 0.06, "electronic_energy_to_part_the_unrelaxed_fragments_kJ_per_mol": 87, "their_relaxation_afterwards_kJ_per_mol": {"the rest": -10, "the ligand": -2}}, "ceilings_on_the_rate": {"method": "A rough ceiling, as no path was searched: the equilibrium constant, times the rate at which the two products would rejoin if every collision of hard spheres 5 Å across did so, and at most kT/h. A barrier to rejoining, a change of spin or the need to line up makes the real rate lower, perhaps by powers of ten. It's the forward rate alone, in the high-pressure limit, so a small molecule at a reactor's pressure can be far slower, and a surface far faster. The rates aren't checked against measurements, and an error of 10 kJ/mol changes one 8-fold at 300 °C. The methods share their entropies, whose error can be tenfold too, and isn't in the spread.", "200 °C": {"log10_of_the_rate_per_s": {"ωB97M-V": 9.4, "PBE0-D3(BJ)": 9.7, "r²SCAN-D4": 9.0, "ωB97M(2)": 9.1, "CCSD(T)": 8.9}, "spread_across_methods_in_powers_of_ten": 0.8, "in_ωB97M-V": {"set_by": "the products' parting", "ΔH_kJ_per_mol": 67, "log10_of_the_prefactor_of_exp(−ΔH/RT)_per_s": 16.8}}, "300 °C": {"log10_of_the_rate_per_s": {"ωB97M-V": 10.7, "PBE0-D3(BJ)": 11.0, "r²SCAN-D4": 10.4, "ωB97M(2)": 10.4, "CCSD(T)": 10.3}, "spread_across_methods_in_powers_of_ten": 0.6, "in_ωB97M-V": {"set_by": "the products' parting", "ΔH_kJ_per_mol": 65, "log10_of_the_prefactor_of_exp(−ΔH/RT)_per_s": 16.7}}, "400 °C": {"log10_of_the_rate_per_s": {"ωB97M-V": 11.6, "PBE0-D3(BJ)": 11.8, "r²SCAN-D4": 11.3, "ωB97M(2)": 11.4, "CCSD(T)": 11.3}, "spread_across_methods_in_powers_of_ten": 0.5, "in_ωB97M-V": {"set_by": "the products' parting", "ΔH_kJ_per_mol": 64, "log10_of_the_prefactor_of_exp(−ΔH/RT)_per_s": 16.6}}}, "species": [{"species": "GaH3(thf)", "name": "trihydrido(tetrahydrofuran)gallium", "formula": "C4H11GaO", "spin": "singlet", "starts_relaxed": {"by the learned potential": 32, "by DFT, until clearly higher": 2}, "in_PBE0-D3(BJ)": {"bonds_to_the_centre": [{"ligand": "H", "count": 3, "distances_Å": {"Ga–H": 1.561}, "bond_order": 0.95, "relaxed_force_constant_N_per_m": 217, "ligand's_intrinsic_charge_e": -0.17}, {"ligand": "thf", "count": 1, "distances_Å": {"Ga–O": 2.124}, "bond_order": 0.33, "relaxed_force_constant_N_per_m": 70, "ligand's_intrinsic_charge_e": 0.2}], "angles_degrees": {"H–Ga–H": [118, 120], "H–Ga–O": [95, 97, 98]}, "centre's_charge_e": {"intrinsic": 0.34, "Bader": 1.24}, "dipole_moment_D": 4.78, "highest_filled_level_eV": -7.52, "orbital_gap_eV": 7.1, "zero_point_energy_kJ_per_mol": 366.6, "entropy_at_298_K_J_per_mol_K": 380, "strongest_harmonic_infrared_bands_[cm⁻¹,km/mol]": [[752, 540], [1100, 68], [1905, 256], [1942, 286], [1953, 67]], "atoms_Å": "Ga 0.000 0.000 0.000; H -0.302 -1.484 -0.377; H -0.424 1.118 -1.017; H 1.136 0.327 1.019; C -3.919 0.590 1.804; C -3.066 1.546 2.662; C -1.723 1.572 1.954; O -1.641 0.293 1.316; C -2.941 0.044 0.767; H -4.750 1.101 1.320; H -4.332 -0.211 2.414; H -2.954 1.156 3.673; H -3.498 2.544 2.735; H -1.677 2.352 1.187; H -0.859 1.662 2.609; H -3.023 0.572 -0.188; H -3.014 -1.027 0.590"}}, {"species": "GaH3", "name": "gallium trihydride", "formula": "H3Ga", "spin": "singlet", "starts_relaxed": {"by the learned potential": 16, "by DFT, until clearly higher": 3}, "in_PBE0-D3(BJ)": {"bonds_to_the_centre": [{"ligand": "H", "count": 3, "distances_Å": {"Ga–H": 1.554}, "bond_order": 0.95, "relaxed_force_constant_N_per_m": 228, "ligand's_intrinsic_charge_e": -0.16}], "angles_degrees": {"H–Ga–H": [120]}, "centre's_charge_e": {"intrinsic": 0.47, "Bader": 1.18}, "dipole_moment_D": 0.0, "highest_filled_level_eV": -8.59, "orbital_gap_eV": 6.77, "zero_point_energy_kJ_per_mol": 49.2, "entropy_at_298_K_J_per_mol_K": 218, "strongest_harmonic_infrared_bands_[cm⁻¹,km/mol]": [[732, 157], [766, 275], [1989, 496]], "atoms_Å": "Ga 0.000 0.000 0.000; H 0.301 0.939 -1.200; H 1.107 -0.299 1.048; H -1.408 -0.639 0.152"}}, {"species": "THF", "name": "tetrahydrofuran", "formula": "C4H8O", "smiles": "C1CCOC1", "spin": "singlet"}], "run_times": ["search over shapes, conformers and spins, with the learned potential OrbMol-v2, 3 runs (4 to 17 atoms): 14 to 77 s each on 4 vCPUs (AMD EPYC).", "PBE0-D3(BJ) relaxations and vibrations, in the DFT code (17 atoms): 149 s on 8 vCPUs (AMD EPYC).", "single points in four functionals, with PBE0's charges and bond orders, in the DFT code (17 atoms): 88 s on 8 vCPUs (AMD EPYC).", "PBE0-D3(BJ) relaxations and vibrations, in the DFT code, 2 runs (4 to 13 atoms): 22 to 41 s each on 4 vCPUs (AMD EPYC).", "single points in four functionals, with PBE0's charges and bond orders, in the DFT code, 2 runs (4 to 13 atoms): 22 to 46 s each on 4 vCPUs (AMD EPYC).", "CCSD(T) in a triple-zeta basis, and MP2 in a quadruple-zeta one, in the DFT code, 2 runs (13 to 17 atoms): 18 to 219 s each on 16 vCPUs (AMD EPYC, Intel Xeon).", "CCSD(T) in a triple-zeta basis, and MP2 in a quadruple-zeta one, in the DFT code (4 atoms): 6 s on 4 vCPUs (AMD EPYC).", "PBE0-D3(BJ) single points of the two unrelaxed fragments, in the DFT code (4 atoms): 7 s on 4 vCPUs (AMD EPYC)."]}